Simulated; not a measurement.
{"formula": "Ta6Mo5Ga", "space_group": "Immm", "property": "optical response and colour of a metal", "method": {"name": "r²SCAN", "program": "dft", "known_error": "In our tests on 21 metals, its reflectance near 633 nm missed the measured one by 4 percentage points in the median, but by 19 to 28 in copper, TiN and AuAl₂, and in an earlier test by 38 in VN."}, "notes": ["The spectrum is that of independent particles, without local fields or spin–orbit coupling. The free electrons' damping isn't calculated, but taken as 0.1 eV. The transitions between bands are smeared by 0.1 eV, and their lifetimes, which would smooth peaks and dips, are left out.", "A reflectance is a flat surface's at normal incidence, and the colour is that of its mirror reflection in daylight. They and ε are means over polarisations. The film is free-standing and has that mean ε, and the sunlight is AM1.5G. The sphere is far smaller than the wavelength, and a value for a range is a mean over photon energy. The dip is the lowest clear local minimum from 390 to 750 nm, and its place is only rough.", "The lowest plasmon is taken as the first energy at which ε₁ rises through zero with an ε₂ under 2, or under 5 if that zero is sharp. The strongest peak of energy loss can lie far higher. Over 8 eV ε₁ often grazes zero, so the plasmon can be many eV wide, and another zero could have counted. Its energy hasn't been tested against measurement."], "values": {"unscreened_plasma_energy_of_free_electrons_eV": 4.27, "least_unscreened_plasma_energy_over_polarisations_eV": 4.04, "polarisation_of_plasmon_and_onset": "none, as they are those of the mean ε", "lowest_plasmon_eV": 22.75, "interband_onset_eV": null, "reflectance_percent": {"450 nm": 53, "550 nm": 56, "633 nm": 59, "650 nm": 60}, "permittivity_at_633_nm": {"ε1": 0.27, "ε2": 29}, "dip_in_reflectance": {"wavelength_nm": 410, "reflectance_percent": 52}, "interband_ε2": {"0.5 eV": 83, "0.75 eV": 65, "1 eV": 45, "1.25 eV": 38, "1.5 eV": 36, "2 eV": 28, "3 eV": 21, "5 eV": 17}, "colour_CIELAB": {"L*": 80, "a*": 1, "b*": 3, "C*": 3}, "sunlight_absorbed_by_an_opaque_piece_percent": 38, "daylight_through_a_10_nm_film_percent": 17, "width_of_hyperbolic_range_eV": 0.0, "absorption_of_a_small_sphere_in_water_um2_per_um3": {"400 to 700 nm": 10, "700 to 1350 nm": 3.8}, "mean_interband_ε2_from_800_to_2500_nm": 51}, "structure": {"cell": {"a": 4.529, "b": 6.458, "c": 13.648}, "sites": [["Ta", "4g", 0, 0.2408, 0], ["Ta", "8l", 0, 0.2534, 0.3315], ["Mo", "2b", 0, 0.5, 0.5], ["Mo", "4i", 0, 0, 0.1682], ["Mo", "4j", 0.5, 0, 0.3397], ["Ga", "2c", 0.5, 0.5, 0]], "relaxed_in": "r²SCAN", "starting_structure": "a calculated one from the Alexandria database"}, "ground_state": {"method": "r²SCAN", "program": "dft", "energy_above_hull_meV_per_atom": 34, "magnetic_order": "none"}, "notes_on_the_results": {"notes": ["The free electrons' plasma energy is 4.27 eV (4.0 along a, 4.4 along b and 4.4 along c). The mean ε₁ first rises through zero at 1.21 eV, but with an ε₂ of 40 that is too damped to count as a plasmon. The lowest zero that is sharp, or has little loss, is the plasmon at 22.75 eV.", "The mean ε₂ of the transitions between bands is already over 1 at 0.3 eV, the lowest energy that is looked at, so no onset is given. A clear window, in which it stays under 1 just above the plasmon, is looked for only where the plasmon lies under 5 eV.", "At 633 nm, by axis, ε is 2.5 + 28i along a, −0.01 + 29i along b and −1.7 + 30i along c. Depending on the polarisation, it reflects 58% along a, 60% along b and 61% along c, a contrast of 4 points by the unrounded values.", "The absorption of a small sphere of it in water has no strong, clear peak between 0.5 and 5 eV, but rises to 32 μm² per μm³ by 5 eV. The sphere's plasmon needs ε₁ near −3.5 and a small ε₂.", "From 3.59 eV to 4.20 eV, ε₁ is negative for one polarisation and positive for another, and that is the widest of several such stretches. But to count as hyperbolic it has to be larger in size than ε₂ in both, and no such range is 0.05 eV wide. Within that stretch it comes nearest at 3.72 eV, where ε is −0.84 + 20i along a, 1.1 + 21i along b and 0.57 + 20i along c."]}, "run_times": {"this_property": ["r²SCAN single point with independent-particle optics (12 atoms, 320 k-points, 160-point k-mesh for the optics, 197 bands, k·p interpolation between the k-points): 2.5 min on 4 vCPUs (AMD EPYC)."]}}